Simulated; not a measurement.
{"formula": "Al2WO6", "space_group": "P4_2/mnm", "property": "core-level shift in X-ray photoemission", "of": {"line": "Al 2p", "reference": "aluminium, in space group 225"}, "method": {"name": "r²SCAN without spin–orbit coupling, with a core electron taken out of one atom in a supercell of 72 atoms, and the valence electrons relaxed (ΔSCF). Our own script subtracts the reference crystal's result", "program": "VASP 6.6.1, with our DFT code and pydefect 0.10.1 for a charged supercell's images", "known_error": "In our tests on 16 lines of oxides with a gap, 11 shifts were 0.4 to 1.5 eV above the measured ones, by 1.1 on average, and the others, which were Ti's and those of the narrow-gap Bi₂O₂Se, were up to 0.8 below them."}, "notes": ["The hole leaves the supercell charged. The screening part includes a correction of +0.52 eV for its periodic images, with the electrons' permittivity of 4.3 to 4.8 that our DFT code gives in r²SCAN.", "Where Al is bonded to oxygen or fluorine, as here, its line is less sure than usual. In our tests on oxides, a second code's shifts differed from VASP's by 0.3 to 0.5 eV.", "Counted from the valence band's top, as the known error's measurements of such crystals are too, a shift tells as much of that top as of the atom's charge. Counted from the Fermi level, as most spectra are, the line would lie higher by up to that top's real distance from the conduction band. The top is r²SCAN's, whose error differs between kinds of state, so a small shift between two crystals with unlike tops may be the functional's.", "A positive shift is a higher binding energy than the reference's. The initial-state part is from the level's depth in the ground state, and the screening part is positive where the hole is screened less well than in the reference. Satellites, vibrations and surfaces are left out.", "The level's depth is from the crystal's own cell, and the screening part from two runs of the supercell with the same settings, with the hole and without. There the hole's atom is a species of its own, and the others may have softer PAW files.", "The reference was calculated at its measured structure.", "The remaining notes are on the crystal's structure and ground state.", "The gap in r²SCAN is typically 20 to 30% too narrow, by our tests."], "values": {"binding_energy_from_the_valence_band_top_eV": 72.52, "binding_energy_shift_eV": -0.18, "initial_state_part_eV": -2.26, "screening_part_eV": 2.08, "counted_from": "the valence band's top", "reference_counted_from": "the Fermi level"}, "structure": {"cell": {"a": 4.486, "c": 8.604}, "sites": [["Al", "4e", 0, 0, 0.3359], ["W", "2a", 0, 0, 0], ["O", "4f", 0.3048, 0.3048, 0], ["O", "8j", 0.3017, 0.3017, 0.3338]], "relaxed_in": "r²SCAN", "starting_structure": "a calculated one from the Alexandria database"}, "ground_state": {"method": "r²SCAN", "program": "our DFT code", "energy_above_hull_meV_per_atom": 13, "magnetic_order": "none"}, "run_times": {"this_property": ["Our DFT code, r²SCAN DFPT permittivity and Born charges with their ground state (18 atoms, 100 k-points, further k-points of its own for the field's response): 19 s on 16 vCPUs (AMD EPYC).", "pydefect, image-charge correction: 1 s on 4 vCPUs (AMD EPYC).", "Its runs, timed or not, include those on its reference."]}}